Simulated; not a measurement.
{"material": "amorphous SiO₂/largely crystalline HfO₂ with an oxide layer of Mg", "family": "dipole layers between amorphous silica and largely crystalline hafnia", "design": {"dopant": "Mg", "codopant": null, "share": 50}, "added_cations_1e14_per_cm2": {"Mg": 7.26}, "method": "Learned potentials made this structure. NEP89 quenched the two films, and PET-MAD relaxed them, and then, with every mass set to 25 u, melted the middle of the stack at 5000 K, held it at 3200 K for 4.5 ps, cooled it to 1400 K in 9 ps and then to 100 K, and relaxed it. r²SCAN at 500 eV (PAW, Γ point, dipole correction) then relaxed it for up to 12 steps, towards 0.12 eV/Å. Atoms tagged 0 stayed where the potentials put them, and those tagged 2 moved as one body. A threshold shift is the vacuum step of a blank, which is the same stack with a layer of HfO₂, less this stack's.", "check_against_measurements": "This method missed its check: for six elements, differences between mean shifts were 0.32 V off, where 0.25 was allowed and predicting no change gives 0.44. That supports a large change's direction, and not its size. The other quantities are unchecked.", "limits": "There is no silicon channel, gate metal or fixed charge, and the layer was put at the interface by hand. The potentials have no explicit long-range electrostatics. PET-MAD's energies favour large dipoles more than r²SCAN's do, so it probably exaggerates differences between layers. The slab's free faces can set its gap.", "note": "This is one small glass. Its step scatters by about 0.8 V from glass to glass, so only the mean of many is a prediction. A state's shares are as the DFT code divides it among the atoms, and another division would give other shares.", "caution": "Some of these results are doubtful; see the notes after them.", "zero_of_the_shifts": "The blank only adds HfO₂ to HfO₂, which should shift nothing, yet its vacuum step lies 0.26 ± 0.05 V from that of the stack with no layer, for an unknown cause. So the zero of these shifts is unsure by about that much, and those from the blank were mostly more negative than the measured ones.", "threshold_shift_of_all_cells_V": {"mean": -0.404, "standard_error": 0.085, "cells": 128, "mean_from_the_stack_with_no_layer": -0.139}, "r2SCAN": {"vacuum_step_hafnia_less_silica_eV": -1.008, "slab_gap_eV": 4.237, "highest_filled_state_shares": {"Si": 0.02, "O": 0.96, "Hf": 0.01, "Mg": 0.02}, "lowest_empty_state_shares": {"Si": 0.01, "O": 0.41, "Hf": 0.57, "Mg": 0.01}, "threshold_shift_V": -0.858, "largest_force_left_eV_per_angstrom": 0.06, "dopants": {"Mg": {"effective_coordination_number": 4.07, "oxygen_bond_angstrom": 2.01, "share_of_its_oxygens_on_Si": 0.7, "share_of_its_oxygens_on_Hf": 0.44}}, "Si_O_Si_bridges": 39, "oxygens_on_one_Si": 18, "O_O_bonds": 0}, "structure_from_the_learned_potentials": {"cell_angstrom": [10.5, 10.5, 28.0], "elements": "Si O O O O Si O Si O O O O O O O O Si O O O O Si Si O Si Si Si Si O O O O O O O O O Si O O O Si Si O O O Si O Si Si Si Si O O Si O O O O O O O Si Si O O Si Si O Si O O O O O O O Hf O O O O O O Hf Hf Hf Hf Hf Hf Hf O O Hf Hf Hf Hf Hf Hf Hf Hf Hf Hf O O O O O Hf O O O Hf O O Hf O O O O O O O O O O O O O Hf O O Hf O O O O O Hf O O O O O O Mg Mg O Mg O O O Mg O Mg O Mg Mg O Mg", "tags": "0000011001100101111111111000100010000001101111100111010010010100111111102211121211121211122221211111122122122111212211122212221222112222111221121111111111111111", "positions_angstrom": [[9.438, 1.567, 7.275], [3.667, 6.087, 7.435], [10.252, 8.343, 5.655], [7.912, 2.169, 7.428], [0.241, 3.894, 8.556], [0.101, 9.189, 15.358], [8.922, 1.286, 13.058], [0.986, 3.529, 7.183], [6.335, 0.138, 7.19], [8.594, 6.186, 12.774], [6.093, 9.488, 9.799], [3.45, 8.221, 8.958], [4.907, 9.695, 5.298], [1.55, 2.213, 10.503], [9.073, 8.654, 8.154], [4.457, 0.583, 11.049], [4.817, 4.196, 12.222], [0.014, 0.118, 11.095], [10.367, 4.753, 11.037], [4.165, 5.634, 12.591], [5.48, 7.867, 11.753], [6.309, 7.953, 10.334], [7.516, 0.609, 12.726], [4.292, 2.968, 13.175], [9.687, 4.694, 9.549], [6.342, 1.71, 7.545], [2.511, 9.424, 8.368], [1.383, 8.343, 5.858], [0.192, 0.197, 14.712], [2.467, 2.821, 7.305], [5.47, 8.047, 7.238], [5.261, 2.635, 6.729], [7.376, 9.559, 12.905], [9.355, 0.16, 6.494], [1.267, 4.969, 6.509], [10.402, 2.577, 6.419], [9.43, 6.233, 8.895], [3.481, 10.419, 5.71], [10.253, 1.352, 8.669], [1.866, 10.39, 9.425], [5.572, 6.805, 9.421], [2.72, 5.62, 6.188], [4.899, 1.726, 14.103], [8.268, 3.982, 9.654], [5.896, 1.71, 9.134], [10.404, 8.586, 12.897], [4.951, 6.999, 13.053], [7.583, 8.795, 5.909], [6.082, 9.27, 6.374], [5.869, 0.502, 10.285], [0.542, 9.132, 11.529], [9.264, 7.705, 9.449], [2.229, 6.995, 5.424], [0.044, 8.153, 10.312], [9.071, 9.065, 6.565], [2.196, 9.582, 5.139], [0.31, 2.868, 13.796], [1.453, 8.596, 7.464], [3.56, 4.339, 5.522], [7.901, 7.765, 10.399], [3.37, 10.364, 7.35], [6.251, 6.464, 13.909], [4.518, 7.212, 8.247], [3.714, 2.834, 6.208], [8.103, 4.26, 14.25], [6.461, 4.442, 12.269], [9.952, 1.6, 14.279], [7.36, 5.351, 13.363], [3.943, 8.031, 13.757], [0.737, 0.998, 9.923], [7.08, 1.135, 11.192], [3.457, 1.497, 5.279], [0.267, 9.87, 20.834], [3.772, 2.096, 21.042], [9.31, 8.176, 15.195], [1.057, 5.828, 13.57], [10.346, 9.298, 16.989], [7.27, 0.624, 22.423], [5.523, 3.524, 19.187], [7.266, 9.87, 20.836], [3.734, 3.733, 17.23], [5.588, 6.061, 18.994], [2.033, 3.425, 19.236], [5.518, 7.031, 22.854], [7.277, 4.913, 18.669], [3.77, 0.622, 22.422], [9.07, 2.257, 17.624], [7.237, 10.189, 18.705], [10.228, 4.685, 12.989], [2.018, 8.461, 21.319], [9.019, 3.214, 21.338], [9.017, 4.588, 22.808], [2.02, 1.774, 22.858], [8.917, 7.558, 17.319], [5.519, 8.461, 21.318], [0.135, 10.088, 18.775], [1.993, 2.674, 17.477], [5.402, 2.254, 17.627], [5.594, 7.492, 17.514], [3.781, 5.088, 18.732], [3.874, 10.012, 18.661], [7.268, 5.88, 22.433], [3.768, 5.881, 22.432], [5.485, 8.702, 19.184], [9.018, 7.03, 22.854], [5.517, 9.835, 22.785], [7.2, 1.18, 17.311], [2.016, 4.588, 22.807], [5.52, 3.213, 21.339], [3.42, 1.168, 17.581], [3.824, 6.548, 17.218], [8.971, 0.775, 19.032], [0.268, 5.88, 22.432], [2.016, 6.019, 19.002], [3.766, 4.621, 20.853], [0.269, 0.624, 22.422], [5.468, 0.744, 19.027], [4.016, 0.379, 13.984], [1.634, 8.576, 15.264], [0.267, 4.622, 20.852], [5.518, 4.589, 22.807], [7.269, 4.622, 20.852], [2.011, 9.06, 18.935], [0.269, 2.099, 21.043], [9.021, 9.833, 22.787], [2.017, 7.03, 22.852], [6.467, 1.511, 13.633], [3.769, 7.344, 21.037], [0.268, 7.344, 21.035], [9.019, 8.46, 21.319], [7.236, 6.341, 17.03], [8.995, 3.553, 19.191], [2.02, 3.213, 21.338], [9.02, 1.773, 22.86], [7.268, 7.344, 21.036], [7.27, 2.098, 21.044], [0.254, 3.748, 17.209], [7.267, 3.573, 17.155], [0.208, 5.135, 18.711], [5.521, 1.773, 22.861], [2.02, 9.835, 22.787], [8.916, 6.09, 18.905], [9.043, 8.724, 19.126], [3.764, 9.869, 20.834], [4.28, 9.103, 16.914], [1.684, 7.612, 13.46], [3.849, 9.657, 12.304], [4.686, 3.636, 10.727], [3.372, 2.202, 10.71], [0.222, 6.629, 17.27], [9.058, 1.983, 15.584], [2.119, 8.943, 11.899], [2.019, 7.395, 17.456], [5.264, 2.32, 15.551], [8.605, 8.11, 13.339], [7.216, 8.862, 17.22], [6.742, 3.306, 10.413], [3.475, 9.374, 15.193], [0.567, 1.252, 17.743], [7.292, 2.8, 15.259]]}, "structure_after_r2SCAN": {"cell_angstrom": [10.5, 10.5, 28.0], "elements": "Si O O O O Si O Si O O O O O O O O Si O O O O Si Si O Si Si Si Si O O O O O O O O O Si O O O Si Si O O O Si O Si Si Si Si O O Si O O O O O O O Si Si O O Si Si O Si O O O O O O O Hf O O O O O O Hf Hf Hf Hf Hf Hf Hf O O Hf Hf Hf Hf Hf Hf Hf Hf Hf Hf O O O O O Hf O O O Hf O O Hf O O O O O O O O O O O O O Hf O O Hf O O O O O Hf O O O O O O Mg Mg O Mg O O O Mg O Mg O Mg Mg O Mg", "tags": "0000011001100101111111111000100010000001101111100111010010010100111111102211121211121211122221211111122122122111212211122212221222112222111221121111111111111111", "positions_angstrom": [[9.438, 1.567, 7.275], [3.667, 6.087, 7.435], [10.252, 8.343, 5.655], [7.912, 2.169, 7.428], [0.241, 3.894, 8.556], [-0.017, 9.543, 15.386], [8.793, 1.531, 13.102], [0.986, 3.529, 7.183], [6.335, 0.138, 7.19], [8.507, 6.328, 12.875], [6.12, 9.566, 9.824], [3.45, 8.221, 8.958], [4.907, 9.695, 5.298], [1.555, 2.22, 10.496], [9.073, 8.654, 8.154], [4.396, 0.648, 11.011], [4.771, 4.355, 12.118], [-0.048, 0.171, 11.075], [10.347, 4.853, 11.043], [4.085, 5.773, 12.508], [5.431, 7.981, 11.754], [6.28, 8.019, 10.346], [7.409, 0.792, 12.794], [4.225, 3.092, 13.023], [9.692, 4.707, 9.55], [6.342, 1.71, 7.545], [2.511, 9.424, 8.368], [1.383, 8.343, 5.858], [0.138, 0.496, 14.661], [2.467, 2.821, 7.305], [5.47, 8.047, 7.238], [5.261, 2.635, 6.729], [7.308, 9.734, 12.916], [9.355, 0.16, 6.494], [1.267, 4.969, 6.509], [10.402, 2.577, 6.419], [9.43, 6.233, 8.895], [3.481, 10.419, 5.71], [10.253, 1.352, 8.669], [1.843, 10.377, 9.424], [5.559, 6.847, 9.444], [2.72, 5.62, 6.188], [4.753, 1.928, 14.087], [8.287, 3.973, 9.668], [5.889, 1.739, 9.124], [10.314, 8.707, 12.921], [4.847, 7.128, 13.04], [7.583, 8.795, 5.909], [6.082, 9.27, 6.374], [5.832, 0.572, 10.304], [0.462, 9.192, 11.536], [9.236, 7.705, 9.454], [2.229, 6.995, 5.424], [-0.012, 8.175, 10.344], [9.071, 9.065, 6.565], [2.196, 9.582, 5.139], [0.213, 3.121, 13.832], [1.453, 8.596, 7.464], [3.56, 4.339, 5.522], [7.866, 7.773, 10.393], [3.37, 10.364, 7.35], [6.121, 6.579, 13.911], [4.518, 7.212, 8.247], [3.714, 2.834, 6.208], [7.903, 4.362, 14.307], [6.406, 4.606, 12.221], [9.831, 1.876, 14.312], [7.244, 5.472, 13.4], [3.857, 8.177, 13.764], [0.736, 1.01, 9.917], [6.958, 1.3, 11.26], [3.457, 1.497, 5.279], [0.034, 10.552, 20.828], [3.538, 2.778, 21.036], [9.153, 8.594, 15.237], [1.004, 5.996, 13.589], [10.236, 9.797, 16.997], [7.037, 1.306, 22.417], [5.285, 4.157, 19.165], [7.033, 10.552, 20.83], [3.526, 4.341, 17.198], [5.36, 6.684, 19.009], [1.794, 4.077, 19.2], [5.285, 7.713, 22.848], [7.041, 5.498, 18.646], [3.536, 1.304, 22.415], [8.887, 2.861, 17.62], [7.008, 10.81, 18.666], [10.153, 4.899, 12.992], [1.785, 9.143, 21.312], [8.786, 3.896, 21.332], [8.784, 5.27, 22.801], [1.787, 2.456, 22.852], [8.688, 8.117, 17.358], [5.286, 9.143, 21.312], [-0.079, 10.682, 18.761], [1.769, 3.297, 17.442], [5.149, 2.861, 17.604], [5.379, 8.094, 17.544], [3.554, 5.705, 18.714], [3.642, 10.634, 18.654], [7.035, 6.563, 22.427], [3.535, 6.563, 22.426], [5.268, 9.349, 19.183], [8.785, 7.712, 22.847], [5.284, 10.517, 22.779], [6.96, 1.75, 17.212], [1.783, 5.27, 22.801], [5.287, 3.895, 21.333], [3.168, 1.8, 17.637], [3.609, 7.162, 17.204], [8.738, 1.387, 18.984], [0.035, 6.562, 22.425], [1.79, 6.64, 18.986], [3.534, 5.303, 20.847], [0.036, 1.306, 22.415], [5.254, 1.379, 18.989], [3.879, 0.578, 13.937], [1.492, 8.854, 15.314], [0.034, 5.304, 20.846], [5.285, 5.271, 22.801], [7.036, 5.305, 20.846], [1.793, 9.677, 18.971], [0.036, 2.781, 21.037], [8.788, 10.515, 22.78], [1.784, 7.712, 22.846], [6.347, 1.628, 13.752], [3.536, 8.026, 21.03], [0.034, 8.026, 21.029], [8.786, 9.142, 21.312], [7.003, 6.912, 17.039], [8.776, 4.175, 19.187], [1.787, 3.895, 21.332], [8.786, 2.455, 22.854], [7.035, 8.026, 21.029], [7.038, 2.781, 21.038], [-0.002, 4.328, 17.186], [7.051, 4.118, 17.143], [-0.02, 5.722, 18.706], [5.288, 2.455, 22.854], [1.787, 10.518, 22.78], [8.68, 6.694, 18.92], [8.817, 9.355, 19.119], [3.531, 10.551, 20.827], [4.075, 9.711, 16.924], [1.578, 7.792, 13.535], [3.738, 9.797, 12.292], [4.677, 3.772, 10.626], [3.373, 2.318, 10.711], [-0.016, 7.162, 17.262], [8.972, 2.252, 15.639], [2.036, 9.027, 11.916], [1.772, 7.969, 17.438], [4.987, 2.647, 15.507], [8.513, 8.288, 13.392], [7.01, 9.441, 17.215], [6.727, 3.366, 10.412], [3.345, 9.615, 15.162], [0.385, 1.856, 17.794], [7.098, 2.902, 15.35]]}, "notes_on_the_results": {"known_limit": "The melt's height was fixed by an assumed volume for each oxide, mostly near its crystal's, so the added thickness largely repeats that input, and says little about which volumes suit a glass. Also, the blank's own HfO₂ opens about two Si–O–Si bridges a cell, and leaves about four more oxygens on one Si, so a gain in bridges against the blank needn't mean that a layer makes any. "}, "run_times": ["melt and quench of 2 cells with the learned potential PET-MAD, 64 runs (160 atoms): 1,959 to 4,689 s each on 4 vCPUs (AMD EPYC, Intel Xeon).", "r²SCAN relaxation, 128 runs (160 atoms): 95 to 532 s each on 16 vCPUs (AMD EPYC, Intel Xeon).", "HSE06 single point, 4 runs (160 atoms): 400 to 609 s each on 16 vCPUs (AMD EPYC, Intel Xeon)."]}